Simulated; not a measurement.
{"formula": "Zr2IrCu", "space_group": "P2_1/m", "property": "orbital make-up of the electronic states", "method": {"name": "r²SCAN, with Löwdin's projections of the states", "program": "our DFT code", "known_error": "In our tests on 61 crystals, our DFT code and VASP agreed within 0.05 eV on a centre and 1 point on a share nine times in ten, but another choice of orbitals often changes a share by 10 to 60% of itself, and typically moves a centre by 0.1 eV, or by 0.3 for an early metal's d and 0.7 for a metal's p."}, "notes": ["Our DFT code projects the states on free atoms' orbitals, made orthogonal by Löwdin's method, and our own script averages over energy, so counts and shares are approximate.", "A shell's centre is the mean energy of the middle 80% of its filled states, over all its element's atoms, and its marks are the means around their 10% and 90% points. Its count includes its share of the bonds, so a formally empty shell has one too.", "Energies are from the Fermi level, and states are counted down to −12 eV, or −17 for Zr 4d. A shell may have gaps between its marks, so its centre is a mean and needn't be a level. Weight in a distant band can pull a mark far out, and the centre too.", "Densities of states are of both spins, and are converged to about 5%, except beside narrow peaks and in dips. Those at the Fermi level are averaged over about 0.1 eV, so beside a steep edge they take in its tail.", "The rest of the states lies in shells that aren't named, such as most elements' outer s, or in no orbital, as between the atoms. Most metals' empty p shells aren't projected on, so their neighbours' counts and shares take in part of that weight.", "These states are calculated without spin–orbit coupling, which would split Ir 5d."], "structure": {"cell": {"a": 5.286, "b": 4.23, "c": 6.677, "beta": 105.03}, "sites": [["Zr", "2e", 0.215, 0.25, 0.4352], ["Zr", "2e", 0.2247, 0.25, 0.9446], ["Ir", "2e", 0.675, 0.25, 0.7842], ["Cu", "2e", 0.6662, 0.25, 0.2923]], "relaxed_in": "r²SCAN", "starting_structure": "a calculated one from the Alexandria database"}, "values": {"filled_shells": {"Zr 4d": {"electrons_per_atom": 3.1, "centre_eV": -2.42, "lower_mark_eV": -4.8, "upper_mark_eV": -0.4}, "Ir 5d": {"electrons_per_atom": 8.0, "centre_eV": -3.25, "lower_mark_eV": -4.6, "upper_mark_eV": -1.9}, "Cu 3d": {"electrons_per_atom": 9.6, "centre_eV": -3.52, "lower_mark_eV": -4.4, "upper_mark_eV": -2.5}}, "states_at_the_fermi_level_per_eV_per_atom": 0.51, "mean_states_per_eV_per_atom_in_ranges_from_the_fermi_level": {"−1.5 to 0 eV": 0.64, "−0.3 to 0 eV": 0.65, "0 to 0.3 eV": 0.54, "0 to 1.5 eV": 0.74}, "shares_at_the_fermi_level_percent": {"Zr 4d": 68, "Ir 5d": 7, "Cu 3d": 4, "the rest": 21}, "states_at_the_fermi_level_per_eV_per_atom_of_its_element": {"Zr 4d": 0.69, "Ir 5d": 0.15, "Cu 3d": 0.088}}, "ground_state": {"method": "r²SCAN", "program": "our DFT code", "energy_above_hull_meV_per_atom": 0, "magnetic_order": "none"}, "notes_on_the_results": {"notes": ["Within 1.5 eV of the Fermi level the density of states, per eV and atom and averaged over about 0.1 eV, is highest (1.00) at the upper end of that range. Within 1.5 eV of the Fermi level it is lowest (0.33) at the lower end of that range."]}, "run_times": {"this_property": ["Our DFT code, r²SCAN single point with density of states (8 atoms, 378 k-points, 2,080-point k-mesh for the density of states): 35 s on 16 vCPUs (AMD EPYC)."]}}